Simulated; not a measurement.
{"formula": "MgIn3", "space_group": "Pm-3m", "property": "electron–phonon coupling and superconductivity", "method": {"name": "Harmonic phonons and their coupling to the electrons by linear response in r²SCAN, without spin–orbit coupling, and then the isotropic Eliashberg equations, with an assumed μ* of 0.13, the conventional value (arXiv:cond-mat/9604124), which we take at the phonons' root mean square energy", "program": "our DFT code", "known_error": "In our tests on 39 superconductors it gave 0.3 to 5.5 times the measured transition temperature, and typically 1.3 times, on 20 its λ was typically 1.5 times the value inferred from experiment, and a few metals that hardly superconduct, or don't, got transitions of up to 12 K."}, "notes": ["The mesh of phonons stands for a supercell 14 Å wide. The electrons' smearing of 0.4 eV, with which the phonons were calculated, can hide a weak charge-density wave. For the sums over the Fermi surface, the phonons and their coupling were interpolated onto a much denser mesh.", "Our own script gets the gap at 0 K, which is Δ and not 2Δ, from the isotropic transition by Mitrović's fit, the coherence length from that gap, and the penetration depth from λ and the plasma energy, as means over directions for a crystal without defects."], "values": {"electron_phonon_coupling_lambda": 0.58, "lambda_by_the_element_that_moves": {"Mg": 0.09, "In": 0.49}, "three_lowest_branches_share_of_lambda_percent": 42, "most_strongly_coupled_share_of_the_zone_that_gives_half_of_lambda_percent": 43, "superconducting_temperature_K": 1.1, "superconducting_temperature_at_other_mu_star_K": {"0.10": 1.7, "0.16": 0.66}, "superconducting_temperature_anisotropic_K": 1.1, "superconducting_temperature_by_mcmillans_formula_K": 1.3, "superconducting_temperature_by_allen_and_dynes_formula_K": 1.3, "superconducting_gap_meV": 0.17, "gap_spread_percent": 43, "london_penetration_depth_nm": 28, "coherence_length_nm": 1200, "sommerfeld_coefficient_with_phonon_enhancement_mJ_per_K2_per_mol_of_formula_units": 4.8, "states_of_both_spins_at_fermi_level_per_eV_per_atom": 0.32, "plasma_energy_eV": 8.7, "root_mean_square_fermi_speed_1e6_m_per_s": 1.49, "coupling_weighted_logarithmic_mean_phonon_energy_meV": 7.6, "coupling_weighted_root_mean_square_phonon_energy_meV": 10, "lambda_times_mean_square_phonon_energy_meV2": 61, "phonon_energy_below_which_half_of_lambda_lies_meV": 7.6, "highest_phonon_energy_meV": 21}, "structure": {"cell": {"a": 4.598}, "sites": [["Mg", "1a", 0, 0, 0], ["In", "3c", 0, 0.5, 0.5]], "relaxed_in": "r²SCAN", "starting_structure": "a calculated one from the Materials Project"}, "ground_state": {"method": "r²SCAN", "program": "our DFT code", "energy_above_hull_meV_per_atom": 15, "magnetic_order": "none"}, "repeats": [{"of": "Eliashberg theory", "report": ["Superconductivity: VASP repeated it on the same r²SCAN crystal, by moving atoms in a supercell of 64 atoms, 13.0 Å wide, and worked out the matrix elements between 600 points of the Fermi surface. Our own sum over them gives λ = 0.60, with 0.32 states per eV per atom at VASP's Fermi level. The phonons that couple have a logarithmic mean of 7.1 meV and a root mean square of 10.0 meV, so λ⟨ω²⟩ = 59 meV². From that spectrum, EPW's isotropic Eliashberg equations with μ* = 0.13, which its input has rescaled to its cutoff, give a transition at 1.2 K. On VASP's own bands, γ is then 4.76 mJ/(mol K²), the penetration depth 29 nm and the coherence length 1110 nm. The anisotropic equations weren't repeated. A soft phonon that lies between the supercell's own wavevectors can be missed, which puts λ too low.", "VASP took the crystal as our DFT code had relaxed it, so that structure is unchecked. VASP's values come from a supercell of 64 atoms, 13.0 Å wide, with phonons that are interpolated plainly. The repeat's λ is our own sum over VASP's matrix elements."], "run_times": {"this_calculation": ["EPW, isotropic Eliashberg transition temperature from a given α²F: 3 s on 4 vCPUs (AMD EPYC)."]}}], "notes_on_the_results": {"notes": ["The anisotropic transition temperature is from equations that let the gap vary over the Fermi surface, and follow the density of states away from the Fermi level. At a quarter of that temperature, the middle 90% of the states at the Fermi level have gaps of 0.14 to 0.21 meV, a spread of 43% of their mean.", "With an eighth of the points on the mesh for the Fermi surface, λ comes out within 1%, and the transition within 0.1 K. The full mesh's density of states is within 3% of the converged one. The phonons' own mesh wasn't refined. The phonons were calculated directly at none of the wavevectors that would double the primitive cell, so an instability there could be missed."]}, "run_times": {"this_property": ["Our DFT code, r²SCAN single point (4 atoms, 5×5×5 k-mesh): 6 s on 4 vCPUs (AMD EPYC).", "Our DFT code, r²SCAN relaxation, 2 runs (4 atoms, 4 steps): 11 s (500 k-points) and 14 s (2,000 k-points) on 4 vCPUs (AMD EPYC).", "Our DFT code, r²SCAN DFPT electron–phonon coupling with its ground state, Boltzmann resistivity and Eliashberg equations (4 atoms, 9×9×9 k-mesh, 3×3×3 q-mesh, 22×22×22 fine k- and q-mesh): 3.5 min on 16 vCPUs (AMD EPYC).", "Together these used 58 vCPU-minutes."]}}